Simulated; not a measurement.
{"formula": "CuAl2", "space_group": "I4/mcm", "property": "relaxed structure and ground state", "method": {"name": "PBE0", "program": "dft", "in_general": "The crystal is relaxed with density functional theory in a plane-wave PAW code, using PBE0, a hybrid functional with a quarter of exact exchange, with spin. DFT starts from a learned potential's guess (PET-MAD or PET-OMat) where that lies near the starting structure, and from the starting structure too where the guess goes far. A few collinear magnetic orders are tried wherever a moment survives, and the relaxation keeps the starting symmetry unless such an order lowers it. All this is at 0 K, for perfectly ordered crystals, without zero-point energy, spin–orbit coupling, a Hubbard U or long-range dispersion forces. Here r²SCAN relaxes each crystal first and searches its magnetic orders. PBE0 then relaxes it again on a coarser k-mesh, and its energy is corrected to the usual mesh by the change that r²SCAN shows between the two. In HSE06, where we tested it, that leaves an error of about 2 meV per atom in an insulator, and up to 20 in a metal. Where both functionals give a crystal no moments and a gap of over 0.15 eV, and r²SCAN shows that the coarser mesh displaces its structure, that is corrected in the same way."}, "notes": ["PBE0 began from r²SCAN's result, and ran on a coarser k-mesh. Its energy is corrected to the usual mesh by the change that r²SCAN shows between the two, which in a metal leaves it uncertain by 5 to 20 meV per atom."], "values": {"volume_Å3_per_atom": 14.69, "density_g_per_cm3": 4.43, "formation_energy_eV_per_atom": -0.158, "band_gap_eV": 0.0, "magnetic_order": "none"}, "structure": {"cell": {"a": 6.083, "c": 4.763}, "sites": [["Cu", "4a", 0, 0, 0.25], ["Al", "8h", 0.1587, 0.6587, 0]], "relaxed_in": "PBE0", "starting_structure": "a measured one from the Crystallography Open Database", "before_relaxation": {"space_group": "I4/mcm", "cell": {"a": 6.067, "c": 4.877}, "sites": [["Cu", "4a", 0, 0, 0.25], ["Al", "8h", 0.1581, 0.6581, 0]]}}, "measured": ["Measured at an unlisted temperature: a = 6.067 Å and c = 4.877 Å (Meetsma et al., Journal of Solid State Chemistry, 1989; COD 9012196). The relaxed volume is 1.8% smaller. In the measured cell, the relaxed fractional coordinates put every atom within 0.01 Å of its measured place."], "notes_on_the_results": {"notes": ["Relaxed CuAl₂: space group I4/mcm, 6 atoms in the primitive cell, 14.69 Å³ per atom, 4.43 g/cm³", "Neighbours: Cu has 2 Cu at 2.38 Å and 8 Al at 2.58 Å. Al has 4 Cu at 2.58 Å and 7 Al (1 at 2.73, 2 at 2.85 and 4 at 3.07 Å).", "Formation energy: −0.158 eV per atom, from fcc Cu (space group Fm-3m) and fcc Al (space group Fm-3m).", "Magnetism: no moments. No lower state with moments came from a search in r²SCAN.", "r²SCAN had relaxed the crystal to 14.40 Å³ per atom.", "Band gap (PBE0): none, so it is a metal."]}, "run_times": {"this_calculation": ["r²SCAN single point, 7 runs (6 atoms): from 3 s (5×5×5 k-mesh) to 10 s (11×11×11 k-mesh) on 4 vCPUs (Intel Xeon), summing to 48 s.", "r²SCAN relaxation (6 atoms, 8×8×8 k-mesh, 6 steps): 8 s on 4 vCPUs (Intel Xeon).", "r²SCAN relaxation (6 atoms, 11×11×11 k-mesh, 7 steps): 7 s on 16 vCPUs (Intel Xeon).", "PBE0 relaxation (6 atoms, 5×5×5 k-mesh, 5 steps): 40 s on 16 vCPUs (AMD EPYC).", "Together these used 16 vCPU-minutes."]}}